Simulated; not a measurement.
{"formula": "CaAu4Si", "space_group": "Cmcm", "property": "Bader charges", "method": {"name": "r²SCAN, with Bader's analysis of the density", "program": "our DFT code", "known_error": "In our tests on over 100 crystals, our DFT code's and VASP's mean charges of an element differed by 0.01 e in the median, and by about 0.3 e at most, in perchlorates, where our DFT code's match a calculation with all the electrons."}, "notes": ["Sites are numbered by element in the order of the structure's list, and are given only where an element's atoms differ by 0.05 e or more.", "A Bader charge is not an oxidation state: in a salt it's usually smaller, and in an alloy it also counts how the atoms share the space.", "Our own script averages the atoms' charges, and gives any maximum of the density on a bond between two like atoms of a non-metal or metalloid to those atoms.", "Electrons between the atoms, as in an electride, count as an atom's unless the density has a maximum there.", "The values leave out spin–orbit coupling."], "values": {"mean_charges_e": {"Ca": 1.46, "Au": -0.55, "Si": 0.73}, "charges_of_unlike_sites_e": {"Au1": -0.39, "Au2": -0.38, "Au3": -0.71}, "mean_basin_volumes_Å3": {"Ca": 13.0, "Au": 22.3, "Si": 12.6}}, "structure": {"cell": {"a": 4.204, "b": 15.858, "c": 6.881}, "sites": [["Ca", "4c", 0, 0.3867, 0.25], ["Au", "4a", 0, 0, 0], ["Au", "4c", 0, 0.5737, 0.25], ["Au", "8f", 0, 0.1799, 0.0463], ["Si", "4c", 0, 0.7368, 0.25]], "relaxed_in": "r²SCAN", "starting_structure": "a calculated one from the Alexandria database"}, "ground_state": {"method": "r²SCAN", "program": "our DFT code", "energy_above_hull_meV_per_atom": 81, "magnetic_order": "none"}, "run_times": {"this_property": ["Our DFT code, r²SCAN single point with Bader charges (12 atoms, 384 k-points): 64 s on 4 vCPUs (Intel Xeon)."]}}